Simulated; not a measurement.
{"formula": "Au2In3Al", "space_group": "P-4m2", "property": "Bader charges", "method": {"name": "r²SCAN, with Bader's analysis of the density", "program": "our DFT code", "known_error": "In our tests on over 100 crystals, our DFT code's and VASP's mean charges of an element differed by 0.01 e in the median, and by about 0.3 e at most, in perchlorates, where our DFT code's match a calculation with all the electrons."}, "notes": ["Sites are numbered by element in the order of the structure's list, and are given only where an element's atoms differ by 0.05 e or more.", "A Bader charge is not an oxidation state: in a salt it's usually smaller, and in an alloy it also counts how the atoms share the space.", "Our own script averages the atoms' charges, and gives any maximum of the density on a bond between two like atoms of a non-metal or metalloid to those atoms.", "Electrons between the atoms, as in an electride, count as an atom's unless the density has a maximum there.", "The values leave out spin–orbit coupling."], "structure": {"cell": {"a": 4.547, "c": 6.436}, "sites": [["Au", "2g", 0, 0.5, 0.2673], ["In", "1a", 0, 0, 0], ["In", "1b", 0.5, 0.5, 0], ["In", "1c", 0.5, 0.5, 0.5], ["Al", "1d", 0, 0, 0.5]], "relaxed_in": "r²SCAN", "starting_structure": "a calculated one from the Open Quantum Materials Database"}, "values": {"mean_charges_e": {"Au": -1.62, "In": 0.57, "Al": 1.53}, "charges_of_unlike_sites_e": {"In1": 0.51, "In2": 0.53, "In3": 0.66}, "mean_basin_volumes_Å3": {"Au": 28.9, "In": 21.3, "Al": 11.5}}, "ground_state": {"method": "r²SCAN", "program": "our DFT code", "energy_above_hull_meV_per_atom": 51, "magnetic_order": "none"}, "run_times": {"this_property": ["Our DFT code, r²SCAN single point with Bader charges (6 atoms, 640 k-points): 15 s on 4 vCPUs (AMD EPYC)."]}}